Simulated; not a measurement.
{"formula": "Na4CdPt3O8", "space_group": "C2/m", "property": "electric field gradients and quadrupole couplings", "method": {"name": "r²SCAN", "program": "dft", "known_error": "In our tests on 74 crystals, 83 quadrupole couplings of various elements lay typically 10% from the measured ones, and within 25% four times in five, though small ones can be far off."}, "notes": ["The gradients are for atoms at rest. Vzz is the tensor's principal value of largest size. A coupling is the size of eQVzz/h, for the isotope's tabulated quadrupole moment Q (Stone, IAEA, INDC(NDS)-0833, 2021). A site's number counts its element's sites in the structure's order.", "Spin–orbit coupling is left out, which can move the gradients at and beside Pt. In our tests it moved some heavy elements' by next to nothing, and Bi's in Bi₂Se₃ by over half.", "The remaining notes are on the crystal's structure and ground state.", "The gap of an oxide of Zn, Cd, In or tetravalent Sn in r²SCAN is often half the real one."], "caution": "Some of these results are doubtful; see the notes after them.", "structure": {"cell": {"a": 11.667, "b": 6.237, "c": 6.092, "beta": 118.12}, "sites": [["Na", "2a", 0, 0, 0], ["Na", "2b", 0, 0.5, 0], ["Na", "4f", 0.25, 0.25, 0.5], ["Cd", "2c", 0, 0, 0.5], ["Pt", "2d", 0, 0.5, 0.5], ["Pt", "4e", 0.25, 0.25, 0], ["O", "4i", 0.2138, 0, 0.1766], ["O", "4i", 0.252, 0, 0.7839], ["O", "8j", 0.0537, 0.2715, 0.7683]], "relaxed_in": "r²SCAN", "starting_structure": "a calculated one from the Alexandria database"}, "values": {"sites": {"Na1": {"Vzz_1e21_V_per_m2": -2.91, "asymmetry": 0.15, "Vzz_axis": "towards a neighbouring O", "isotope": "23Na", "quadrupole_coupling_size_MHz": 7.32, "highest_NQR_line_MHz": 3.67}, "Na2": {"Vzz_1e21_V_per_m2": -1.73, "asymmetry": 0.99, "isotope": "23Na", "quadrupole_coupling_size_MHz": 4.34, "highest_NQR_line_MHz": 2.5}, "Na3": {"Vzz_1e21_V_per_m2": 1.91, "asymmetry": 0.06, "Vzz_axis": "at 87° to its shortest bond (to O)", "isotope": "23Na", "quadrupole_coupling_size_MHz": 4.81, "highest_NQR_line_MHz": 2.41}, "Cd": {"Vzz_1e21_V_per_m2": 24.5, "asymmetry": 0.17}, "Pt1": {"Vzz_1e21_V_per_m2": null}, "Pt2": {"Vzz_1e21_V_per_m2": null}, "O1": {"Vzz_1e21_V_per_m2": -15.3, "asymmetry": 0.4, "isotope": "17O", "quadrupole_coupling_size_MHz": 9.47, "highest_NQR_line_MHz": 2.76}, "O2": {"Vzz_1e21_V_per_m2": -11.9, "asymmetry": 0.48, "isotope": "17O", "quadrupole_coupling_size_MHz": 7.38, "highest_NQR_line_MHz": 2.12}, "O3": {"Vzz_1e21_V_per_m2": 9.73, "asymmetry": 1.0, "isotope": "17O", "quadrupole_coupling_size_MHz": 6.02, "highest_NQR_line_MHz": 1.59}}}, "ground_state": {"method": "r²SCAN", "program": "dft", "energy_above_hull_meV_per_atom": 56, "magnetic_order": "none"}, "notes_on_the_results": {"notes": ["In 10²¹ V/m², Vzz comes out as +6.39 (asymmetry 0.60) at Pt1 and −11.1 (asymmetry 0.61) at Pt2. That isn't given as a value, since it's what is left of large parts that cancel, on which our codes have disagreed.", "Where the asymmetry is near 1, Vzz's sign and axis say little."]}, "run_times": {"this_property": ["r²SCAN single point with electric field gradients (16 atoms, 192 k-points): 12 s on 16 vCPUs (Intel Xeon)."]}}